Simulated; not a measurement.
{"material": "amorphous Hf₀.₈Ta₀.₂O₁.₂₈N₀.₅₅ on 4H-SiC", "family": "amorphous insulators on GaN and silicon carbide", "design": {"channel": "4H-SiC", "host": "Hf", "guest": "Ta", "share": 0.2, "nitrogen": 0.3}, "what": "one periodic stack of amorphous Hf₀.₈Ta₀.₂O₁.₂₈N₀.₅₅ and 4H-SiC(0001), with two interfaces", "formula": "Hf28Ta7C120H24N23O51Si120", "method": "Quenched from the melt with the learned potential PET-MAD, and partly relaxed in r²SCAN with the channel's inner planes held. The barriers use this stack's line-up, HSE06 edges for the channel, and dielectric-dependent PBE0 edges for the vibrating glass. The channel is two mirrored halves, whose backs are capped with hydrogen and face each other across a gap.", "check_against_measurements": {"summary": "Barriers for holes were compared with 18 photoemission values from three groups, mostly of simple oxides on GaN. A change of insulator within one group's values was 0.63 eV off, against 1.03 eV for predicting no change, but among the metal oxides alone it was hardly better than predicting no change. Barriers for electrons failed the same check (1.6 eV off, no better than no change), and oxynitrides, the interface's own dipole and the other properties are unchecked.", "properties": {"barrier for holes": {"bar": "missed, with an error in a change of 0.63 eV, where 0.5 was allowed and predicting no change gives 1.03", "least_change_taken_as_resolved": "0.65 eV"}}, "failed": {"barrier for electrons": "an error in a change of 1.63 eV, against a bar of 0.50 and 1.60 for predicting no change"}}, "known_limit": "Against 12 measured cases on GaN and SiC, ten of this method's conduction edges were within about 0.8 eV, as often high as low. MgO's was about 3 eV too low, and that of an oxide of Al and Ti 1.5 eV too high. So a change in the barrier for electrons between insulators was no better than predicting none.", "caveats": ["By our own rule, a cell is partly crystallised if its cations' strongest Bragg peak is over half a perfect crystal's. Glassy ones have 0.15 to 0.4 of it, and some lie between.", "The hybrid's gaps of these glasses can miss those of real films by about 2 eV either way. Silica's is 9.9 eV against a measured 8.9 (Afanas'ev and Stesmans, 2000), and MgO's barriers on GaN are 2.3 eV for holes and 0.1 for electrons, against a measured 1.2 and 2.8 (Supardan and colleagues, 2019)."], "against_photoemission": "This very pair wasn't compared. In the check's HfO₂ on 4H-SiC, the insulator's conduction edge over the channel's valence edge is 0.23 eV above one group's measured value, and the barrier for holes is 0.57 eV above one group's measured value. Nitrogen moves the valence edge, and this design may miss by another amount.", "quench_ps": 13.8, "partly_crystallised": false, "strongest_bragg_peak_of_the_cations": 0.332, "barriers_ev": {"electrons": 0.015, "holes": 0.96}, "r2scan_gap_at_one_k_point_ev": 2.731, "largest_force_left_ev_angstrom": 0.086, "structure_from_learned_potential": {"lattice_angstrom": [[9.228, 5.328, 0.0], [-9.228, 5.328, 0.0], [0.0, 0.0, 43.667]], "sites_fractional": [["Si", 0.0001, 0.5016, 0.6282], ["Si", 0.1658, 0.8347, 0.6266], ["Si", 0.0044, 0.0071, 0.6263], ["Si", 0.1706, 0.338, 0.6289], ["Si", 0.3332, 0.67, 0.6276], ["Si", 0.3338, 0.1675, 0.6277], ["Si", 0.5017, 0.5048, 0.6282], ["Si", 0.6667, 0.8375, 0.628], ["Si", 0.4981, 0.0031, 0.6272], ["Si", 0.6672, 0.3371, 0.6269], ["Si", 0.833, 0.6758, 0.6277], ["Si", 0.8317, 0.1703, 0.6278], ["C", 0.1658, 0.6675, 0.6132], ["C", 0.3331, 0.002, 0.6127], ["C", 0.1698, 0.1718, 0.6133], ["C", 0.335, 0.5034, 0.6136], ["C", 0.5004, 0.8374, 0.6138], ["C", 0.5003, 0.3365, 0.6139], ["C", 0.6654, 0.6707, 0.613], ["C", 0.8345, 0.0042, 0.6137], ["C", 0.6659, 0.1696, 0.6133], ["C", 0.8339, 0.5056, 0.6142], ["C", 0.0005, 0.8381, 0.6129], ["C", 0.0009, 0.3346, 0.6138], ["Si", 0.1664, 0.6663, 0.57], ["Si", 0.3334, 0.0004, 0.5697], ["Si", 0.1672, 0.1677, 0.5699], ["Si", 0.3335, 0.5004, 0.5702], ["Si", 0.5, 0.8338, 0.5701], ["Si", 0.4999, 0.3339, 0.5701], ["Si", 0.6661, 0.6672, 0.5699], ["Si", 0.8335, 0.0008, 0.57], ["Si", 0.6665, 0.1671, 0.5698], ["Si", 0.8335, 0.5011, 0.5703], ["Si", 0.9999, 0.834, 0.5697], ["Si", 0.0004, 0.3334, 0.5703], ["C", 0.1667, 0.5, 0.5556], ["C", 0.3333, 0.8333, 0.5556], ["C", 0.1667, 1.0, 0.5556], ["C", 0.3333, 0.3333, 0.5556], ["C", 0.5, 0.6667, 0.5556], ["C", 0.5, 0.1667, 0.5556], ["C", 0.6667, 0.5, 0.5556], ["C", 0.8333, 0.8333, 0.5556], ["C", 0.6667, 1.0, 0.5556], ["C", 0.8333, 0.3333, 0.5556], ["C", 0.0, 0.6667, 0.5556], ["C", 0.0, 0.1667, 0.5556], ["Si", 0.1667, 0.5, 0.5123], ["Si", 0.3333, 0.8333, 0.5123], ["Si", 0.1667, 1.0, 0.5123], ["Si", 0.3333, 0.3333, 0.5123], ["Si", 0.5, 0.6667, 0.5123], ["Si", 0.5, 0.1667, 0.5123], ["Si", 0.6667, 0.5, 0.5123], ["Si", 0.8333, 0.8333, 0.5123], ["Si", 0.6667, 1.0, 0.5123], ["Si", 0.8333, 0.3333, 0.5123], ["Si", 0.0, 0.6667, 0.5123], ["Si", 0.0, 0.1667, 0.5123], ["C", 0.1667, 0.6667, 0.4978], ["C", 0.3333, 0.0, 0.4978], ["C", 0.1667, 0.1667, 0.4978], ["C", 0.3333, 0.5, 0.4978], ["C", 0.5, 0.8333, 0.4978], ["C", 0.5, 0.3333, 0.4978], ["C", 0.6667, 0.6667, 0.4978], ["C", 0.8333, 0.0, 0.4978], ["C", 0.6667, 0.1667, 0.4978], ["C", 0.8333, 0.5, 0.4978], ["C", 0.0, 0.8333, 0.4978], ["C", 0.0, 0.3333, 0.4978], ["Si", 0.1667, 0.6667, 0.4546], ["Si", 0.3333, 0.0, 0.4546], ["Si", 0.1667, 0.1667, 0.4546], ["Si", 0.3333, 0.5, 0.4546], ["Si", 0.5, 0.8333, 0.4546], ["Si", 0.5, 0.3333, 0.4546], ["Si", 0.6667, 0.6667, 0.4546], ["Si", 0.8333, 0.0, 0.4546], ["Si", 0.6667, 0.1667, 0.4546], ["Si", 0.8333, 0.5, 0.4546], ["Si", 0.0, 0.8333, 0.4546], ["Si", 0.0, 0.3333, 0.4546], ["C", 1.0, 0.5, 0.4403], ["C", 0.1667, 0.8333, 0.4403], ["C", 0.0, 0.0, 0.4403], ["C", 0.1667, 0.3333, 0.4403], ["C", 0.3333, 0.6667, 0.4403], ["C", 0.3333, 0.1667, 0.4403], ["C", 0.5, 0.5, 0.4403], ["C", 0.6667, 0.8333, 0.4403], ["C", 0.5, 1.0, 0.4403], ["C", 0.6667, 0.3333, 0.4403], ["C", 0.8333, 0.6667, 0.4403], ["C", 0.8333, 0.1667, 0.4403], ["Si", 1.0, 0.5, 0.3969], ["Si", 0.1667, 0.8333, 0.3969], ["Si", 0.0, 0.0, 0.3969], ["Si", 0.1667, 0.3333, 0.3969], ["Si", 0.3333, 0.6667, 0.3969], ["Si", 0.3333, 0.1667, 0.3969], ["Si", 0.5, 0.5, 0.3969], ["Si", 0.6667, 0.8333, 0.3969], ["Si", 0.5, 1.0, 0.3969], ["Si", 0.6667, 0.3333, 0.3969], ["Si", 0.8333, 0.6667, 0.3969], ["Si", 0.8333, 0.1667, 0.3969], ["C", 0.1667, 0.6667, 0.3825], ["C", 0.3333, 0.0, 0.3825], ["C", 0.1667, 0.1667, 0.3825], ["C", 0.3333, 0.5, 0.3825], ["C", 0.5, 0.8333, 0.3825], ["C", 0.5, 0.3333, 0.3825], ["C", 0.6667, 0.6667, 0.3825], ["C", 0.8333, 0.0, 0.3825], ["C", 0.6667, 0.1667, 0.3825], ["C", 0.8333, 0.5, 0.3825], ["C", 0.0, 0.8333, 0.3825], ["C", 0.0, 0.3333, 0.3825], ["H", 0.1667, 0.6667, 0.358], ["H", 0.3333, 0.0, 0.358], ["H", 0.1667, 0.1667, 0.358], ["H", 0.3333, 0.5, 0.358], ["H", 0.5, 0.8333, 0.358], ["H", 0.5, 0.3333, 0.358], ["H", 0.6667, 0.6667, 0.358], ["H", 0.8333, 0.0, 0.358], ["H", 0.6667, 0.1667, 0.358], ["H", 0.8333, 0.5, 0.358], ["H", 0.0, 0.8333, 0.358], ["H", 0.0, 0.3333, 0.358], ["Si", 0.9955, 0.5011, 0.0016], ["Si", 0.165, 0.8349, 0.0004], ["Si", 0.9981, 0.0002, 0.0002], ["Si", 0.1631, 0.3343, 0.0004], ["Si", 0.3321, 0.6689, 0.9998], ["Si", 0.3313, 0.1684, 0.9999], ["Si", 0.4986, 0.5024, 0.9998], ["Si", 0.6598, 0.8327, 0.9988], ["Si", 0.4981, 0.0042, 0.9996], ["Si", 0.664, 0.3372, 0.9986], ["Si", 0.8298, 0.667, 0.9992], ["Si", 0.8302, 0.1673, 0.0004], ["C", 0.1657, 0.6682, 0.0143], ["C", 0.3313, 0.0024, 0.0144], ["C", 0.1646, 0.1676, 0.0143], ["C", 0.3315, 0.5018, 0.0142], ["C", 0.4968, 0.836, 0.0138], ["C", 0.498, 0.3349, 0.0139], ["C", 0.6645, 0.6689, 0.0138], ["C", 0.8295, 0.9984, 0.0135], ["C", 0.665, 0.1708, 0.0137], ["C", 0.8287, 0.5009, 0.0142], ["C", 0.9968, 0.8332, 0.014], ["C", 0.9973, 0.334, 0.0149], ["Si", 0.167, 0.6671, 0.0577], ["Si", 0.3331, 0.0006, 0.0576], ["Si", 0.1665, 0.1668, 0.0577], ["Si", 0.3331, 0.5004, 0.0576], ["Si", 0.4994, 0.8337, 0.0574], ["Si", 0.4998, 0.3335, 0.0574], ["Si", 0.6664, 0.6672, 0.0573], ["Si", 0.8324, 0.9992, 0.0573], ["Si", 0.6664, 0.1679, 0.0573], ["Si", 0.8319, 0.4998, 0.0576], ["Si", 0.9992, 0.8331, 0.0575], ["Si", 0.9996, 0.3333, 0.0579], ["C", 0.1667, 0.5, 0.072], ["C", 0.3333, 0.8333, 0.072], ["C", 0.1667, 1.0, 0.072], ["C", 0.3333, 0.3333, 0.072], ["C", 0.5, 0.6667, 0.072], ["C", 0.5, 0.1667, 0.072], ["C", 0.6667, 0.5, 0.072], ["C", 0.8333, 0.8333, 0.072], ["C", 0.6667, 1.0, 0.072], ["C", 0.8333, 0.3333, 0.072], ["C", 0.0, 0.6667, 0.072], ["C", 0.0, 0.1667, 0.072], ["Si", 0.1667, 0.5, 0.1153], ["Si", 0.3333, 0.8333, 0.1153], ["Si", 0.1667, 1.0, 0.1153], ["Si", 0.3333, 0.3333, 0.1153], ["Si", 0.5, 0.6667, 0.1153], ["Si", 0.5, 0.1667, 0.1153], ["Si", 0.6667, 0.5, 0.1153], ["Si", 0.8333, 0.8333, 0.1153], ["Si", 0.6667, 1.0, 0.1153], ["Si", 0.8333, 0.3333, 0.1153], ["Si", 0.0, 0.6667, 0.1153], ["Si", 0.0, 0.1667, 0.1153], ["C", 0.1667, 0.6667, 0.1298], ["C", 0.3333, 0.0, 0.1298], ["C", 0.1667, 0.1667, 0.1298], ["C", 0.3333, 0.5, 0.1298], ["C", 0.5, 0.8333, 0.1298], ["C", 0.5, 0.3333, 0.1298], ["C", 0.6667, 0.6667, 0.1298], ["C", 0.8333, 0.0, 0.1298], ["C", 0.6667, 0.1667, 0.1298], ["C", 0.8333, 0.5, 0.1298], ["C", 0.0, 0.8333, 0.1298], ["C", 0.0, 0.3333, 0.1298], ["Si", 0.1667, 0.6667, 0.173], ["Si", 0.3333, 0.0, 0.173], ["Si", 0.1667, 0.1667, 0.173], ["Si", 0.3333, 0.5, 0.173], ["Si", 0.5, 0.8333, 0.173], ["Si", 0.5, 0.3333, 0.173], ["Si", 0.6667, 0.6667, 0.173], ["Si", 0.8333, 0.0, 0.173], ["Si", 0.6667, 0.1667, 0.173], ["Si", 0.8333, 0.5, 0.173], ["Si", 0.0, 0.8333, 0.173], ["Si", 0.0, 0.3333, 0.173], ["C", 1.0, 0.5, 0.1873], ["C", 0.1667, 0.8333, 0.1873], ["C", 0.0, 0.0, 0.1873], ["C", 0.1667, 0.3333, 0.1873], ["C", 0.3333, 0.6667, 0.1873], ["C", 0.3333, 0.1667, 0.1873], ["C", 0.5, 0.5, 0.1873], ["C", 0.6667, 0.8333, 0.1873], ["C", 0.5, 1.0, 0.1873], ["C", 0.6667, 0.3333, 0.1873], ["C", 0.8333, 0.6667, 0.1873], ["C", 0.8333, 0.1667, 0.1873], ["Si", 1.0, 0.5, 0.2306], ["Si", 0.1667, 0.8333, 0.2306], ["Si", 0.0, 0.0, 0.2306], ["Si", 0.1667, 0.3333, 0.2306], ["Si", 0.3333, 0.6667, 0.2306], ["Si", 0.3333, 0.1667, 0.2306], ["Si", 0.5, 0.5, 0.2306], ["Si", 0.6667, 0.8333, 0.2306], ["Si", 0.5, 1.0, 0.2306], ["Si", 0.6667, 0.3333, 0.2306], ["Si", 0.8333, 0.6667, 0.2306], ["Si", 0.8333, 0.1667, 0.2306], ["C", 0.1667, 0.6667, 0.2451], ["C", 0.3333, 0.0, 0.2451], ["C", 0.1667, 0.1667, 0.2451], ["C", 0.3333, 0.5, 0.2451], ["C", 0.5, 0.8333, 0.2451], ["C", 0.5, 0.3333, 0.2451], ["C", 0.6667, 0.6667, 0.2451], ["C", 0.8333, 0.0, 0.2451], ["C", 0.6667, 0.1667, 0.2451], ["C", 0.8333, 0.5, 0.2451], ["C", 0.0, 0.8333, 0.2451], ["C", 0.0, 0.3333, 0.2451], ["H", 0.1667, 0.6667, 0.2696], ["H", 0.3333, 0.0, 0.2696], ["H", 0.1667, 0.1667, 0.2696], ["H", 0.3333, 0.5, 0.2696], ["H", 0.5, 0.8333, 0.2696], ["H", 0.5, 0.3333, 0.2696], ["H", 0.6667, 0.6667, 0.2696], ["H", 0.8333, 0.0, 0.2696], ["H", 0.6667, 0.1667, 0.2696], ["H", 0.8333, 0.5, 0.2696], ["H", 0.0, 0.8333, 0.2696], ["H", 0.0, 0.3333, 0.2696], ["N", 0.4118, 0.1339, 0.847], ["O", 0.4831, 0.8366, 0.9021], ["Hf", 0.7066, 0.5159, 0.6935], ["O", 0.0858, 0.0229, 0.8515], ["Ta", 0.7416, 0.6479, 0.8193], ["O", 0.5956, 0.4967, 0.8418], ["O", 0.6531, 0.3435, 0.9597], ["O", 0.2163, 0.7586, 0.7287], ["N", 0.7538, 0.9259, 0.7285], ["N", 0.0224, 0.4803, 0.8578], ["O", 0.3847, 0.6557, 0.8456], ["Hf", 0.8882, 0.1342, 0.7522], ["N", 0.7346, 0.8131, 0.839], ["N", 0.2031, 0.8123, 0.8541], ["Hf", 0.2268, 0.4974, 0.8662], ["Ta", 0.2167, 0.3247, 0.8015], ["O", 0.1705, 0.8365, 0.6635], ["Ta", 0.8316, 0.3064, 0.876], ["O", 0.5077, 0.51, 0.6665], ["Hf", 0.7785, 0.7767, 0.754], ["O", 0.3608, 0.3668, 0.7202], ["N", 0.8518, 0.1588, 0.8525], ["Hf", 0.2293, 0.6058, 0.7605], ["N", 0.3756, 0.2786, 0.7864], ["O", 0.8606, 0.5381, 0.7218], ["O", 0.3289, 0.1591, 0.6652], ["Hf", 0.9542, 0.4853, 0.8143], ["O", 0.0297, 0.1704, 0.7181], ["N", 0.4983, 0.0184, 0.7273], ["Hf", 0.9685, 0.1517, 0.9343], ["O", 0.0464, 0.1731, 0.7853], ["Hf", 0.1071, 0.881, 0.8231], ["Hf", 0.6974, 0.5289, 0.9288], ["Hf", 0.7141, 0.1395, 0.8159], ["O", 0.5951, 0.311, 0.7252], ["O", 0.9936, 0.3284, 0.9092], ["O", 0.1649, 0.8427, 0.9632], ["Hf", 0.7727, 0.3871, 0.7533], ["O", 0.6366, 0.6627, 0.91], ["Hf", 0.2882, 0.181, 0.873], ["O", 0.8192, 0.1768, 0.6659], ["Hf", 0.8822, 0.9896, 0.8624], ["O", 0.0405, 0.6132, 0.7739], ["N", 0.3243, 0.0277, 0.9054], ["Hf", 0.4027, 0.9504, 0.8705], ["O", 0.5001, 0.0204, 0.9625], ["O", 0.0054, 0.8021, 0.9028], ["O", 0.8334, 0.1614, 0.9633], ["Hf", 0.3547, 0.5336, 0.694], ["O", 0.3309, 0.6625, 0.9612], ["O", 0.3329, 0.1716, 0.9614], ["O", 0.139, 0.4688, 0.8031], ["Ta", 0.0272, 0.6659, 0.8772], ["Hf", 0.5482, 0.8788, 0.7466], ["Hf", 0.3847, 0.1044, 0.7611], ["O", 0.0086, 0.0074, 0.962], ["O", 0.8663, 0.2996, 0.7843], ["Hf", 0.508, 0.159, 0.9317], ["N", 0.3245, 0.5069, 0.9099], ["N", 0.8242, 0.2499, 0.7246], ["O", 0.1598, 0.4779, 0.7218], ["Ta", 0.3364, 0.3625, 0.9359], ["O", 0.5768, 0.181, 0.7864], ["O", 0.5485, 0.9628, 0.8364], ["Hf", 0.3097, 0.9184, 0.6974], ["N", 0.2388, 0.0305, 0.7237], ["Ta", 0.5059, 0.7119, 0.9277], ["O", 0.425, 0.6842, 0.7278], ["Hf", 0.5035, 0.4727, 0.7604], ["O", 0.9945, 0.486, 0.6654], ["N", 0.6075, 0.6749, 0.7856], ["N", 0.9406, 0.8282, 0.7224], ["O", 0.8561, 0.9919, 0.9058], ["Hf", 0.5464, 0.3099, 0.8199], ["O", 0.6545, 0.1857, 0.8995], ["O", 0.6377, 0.6063, 0.7251], ["O", 0.1633, 0.6399, 0.9028], ["Hf", 0.5386, 0.7804, 0.818], ["O", 0.633, 0.8205, 0.9613], ["Hf", 0.0847, 0.813, 0.7515], ["O", 0.4954, 0.0123, 0.6655], ["O", 0.329, 0.487, 0.773], ["O", 0.164, 0.1644, 0.913], ["N", 0.2308, 0.9413, 0.7848], ["O", 0.6652, 0.3368, 0.6657], ["Ta", 0.8514, 0.8705, 0.6891], ["O", 0.339, 0.6707, 0.665], ["O", 0.681, 0.849, 0.6656], ["N", 0.929, 0.6638, 0.8353], ["Hf", 0.2126, 0.1861, 0.6988], ["O", 0.4708, 0.327, 0.909], ["N", 0.7014, 0.4876, 0.7846], ["Hf", 0.1401, 0.508, 0.9368], ["O", 0.7068, 0.9962, 0.7824], ["O", 0.9302, 0.8125, 0.7869], ["Hf", 0.6462, 0.1717, 0.6964], ["N", 0.2446, 0.3291, 0.8458], ["O", 0.8202, 0.6561, 0.9617], ["Hf", 0.1375, 0.9555, 0.9313], ["O", 0.0105, 0.0144, 0.6654], ["N", 0.8254, 0.6951, 0.6669], ["O", 0.9954, 0.5039, 0.9644], ["N", 0.7446, 0.33, 0.8379], ["O", 0.831, 0.5002, 0.8985], ["N", 0.1798, 0.3416, 0.6688], ["Hf", 0.0039, 0.3412, 0.6928], ["N", 0.1618, 0.3336, 0.9605], ["O", 0.405, 0.7804, 0.7822], ["N", 0.4949, 0.4978, 0.9601]]}, "structure_after_r2scan": {"lattice_angstrom": [[9.228, 5.328, 0.0], [-9.228, 5.328, 0.0], [0.0, 0.0, 43.667]], "sites_fractional": [["Si", 0.0016, 0.501, 0.6283], ["Si", 0.1671, 0.834, 0.6267], ["Si", 0.0052, 0.0054, 0.6261], ["Si", 0.1724, 0.3362, 0.6287], ["Si", 0.3345, 0.6687, 0.628], ["Si", 0.3346, 0.1667, 0.6272], ["Si", 0.504, 0.5042, 0.628], ["Si", 0.6676, 0.8365, 0.6279], ["Si", 0.4988, 0.0024, 0.6275], ["Si", 0.6683, 0.3365, 0.6272], ["Si", 0.8345, 0.676, 0.6281], ["Si", 0.832, 0.1686, 0.6275], ["C", 0.1672, 0.6668, 0.6134], ["C", 0.334, 0.0011, 0.6126], ["C", 0.1701, 0.1702, 0.6129], ["C", 0.3367, 0.5028, 0.6136], ["C", 0.501, 0.8366, 0.6139], ["C", 0.5017, 0.3358, 0.6138], ["C", 0.6669, 0.6701, 0.6129], ["C", 0.8353, 0.0032, 0.6135], ["C", 0.6664, 0.1689, 0.6133], ["C", 0.8352, 0.5052, 0.6145], ["C", 0.002, 0.8373, 0.6128], ["C", 0.0019, 0.3339, 0.6138], ["Si", 0.1667, 0.6662, 0.5701], ["Si", 0.3335, 0.0001, 0.5697], ["Si", 0.1671, 0.1674, 0.5698], ["Si", 0.3338, 0.5003, 0.5703], ["Si", 0.5, 0.8336, 0.5703], ["Si", 0.5002, 0.3338, 0.5701], ["Si", 0.6664, 0.6671, 0.57], ["Si", 0.8337, 0.0006, 0.57], ["Si", 0.6664, 0.167, 0.5699], ["Si", 0.8337, 0.5012, 0.5705], ["Si", 0.0001, 0.8337, 0.5698], ["Si", 0.0006, 0.3332, 0.5704], ["C", 0.1667, 0.5, 0.5556], ["C", 0.3333, 0.8333, 0.5556], ["C", 0.1667, 1.0, 0.5556], ["C", 0.3333, 0.3333, 0.5556], ["C", 0.5, 0.6667, 0.5556], ["C", 0.5, 0.1667, 0.5556], ["C", 0.6667, 0.5, 0.5556], ["C", 0.8333, 0.8333, 0.5556], ["C", 0.6667, 1.0, 0.5556], ["C", 0.8333, 0.3333, 0.5556], ["C", 0.0, 0.6667, 0.5556], ["C", 0.0, 0.1667, 0.5556], ["Si", 0.1667, 0.5, 0.5123], ["Si", 0.3333, 0.8333, 0.5123], ["Si", 0.1667, 1.0, 0.5123], ["Si", 0.3333, 0.3333, 0.5123], ["Si", 0.5, 0.6667, 0.5123], ["Si", 0.5, 0.1667, 0.5123], ["Si", 0.6667, 0.5, 0.5123], ["Si", 0.8333, 0.8333, 0.5123], ["Si", 0.6667, 1.0, 0.5123], ["Si", 0.8333, 0.3333, 0.5123], ["Si", 0.0, 0.6667, 0.5123], ["Si", 0.0, 0.1667, 0.5123], ["C", 0.1667, 0.6667, 0.4978], ["C", 0.3333, 0.0, 0.4978], ["C", 0.1667, 0.1667, 0.4978], ["C", 0.3333, 0.5, 0.4978], ["C", 0.5, 0.8333, 0.4978], ["C", 0.5, 0.3333, 0.4978], ["C", 0.6667, 0.6667, 0.4978], ["C", 0.8333, 0.0, 0.4978], ["C", 0.6667, 0.1667, 0.4978], ["C", 0.8333, 0.5, 0.4978], ["C", 0.0, 0.8333, 0.4978], ["C", 0.0, 0.3333, 0.4978], ["Si", 0.1667, 0.6667, 0.4546], ["Si", 0.3333, 0.0, 0.4546], ["Si", 0.1667, 0.1667, 0.4546], ["Si", 0.3333, 0.5, 0.4546], ["Si", 0.5, 0.8333, 0.4546], ["Si", 0.5, 0.3333, 0.4546], ["Si", 0.6667, 0.6667, 0.4546], ["Si", 0.8333, 0.0, 0.4546], ["Si", 0.6667, 0.1667, 0.4546], ["Si", 0.8333, 0.5, 0.4546], ["Si", 0.0, 0.8333, 0.4546], ["Si", 0.0, 0.3333, 0.4546], ["C", 1.0, 0.5, 0.4403], ["C", 0.1667, 0.8333, 0.4403], ["C", 0.0, 0.0, 0.4403], ["C", 0.1667, 0.3333, 0.4403], ["C", 0.3333, 0.6667, 0.4403], ["C", 0.3333, 0.1667, 0.4403], ["C", 0.5, 0.5, 0.4403], ["C", 0.6667, 0.8333, 0.4403], ["C", 0.5, 1.0, 0.4403], ["C", 0.6667, 0.3333, 0.4403], ["C", 0.8333, 0.6667, 0.4403], ["C", 0.8333, 0.1667, 0.4403], ["Si", 1.0, 0.5, 0.3969], ["Si", 0.1667, 0.8333, 0.3969], ["Si", 0.0, 0.0, 0.3969], ["Si", 0.1667, 0.3333, 0.3969], ["Si", 0.3333, 0.6667, 0.3969], ["Si", 0.3333, 0.1667, 0.3969], ["Si", 0.5, 0.5, 0.3969], ["Si", 0.6667, 0.8333, 0.3969], ["Si", 0.5, 1.0, 0.3969], ["Si", 0.6667, 0.3333, 0.3969], ["Si", 0.8333, 0.6667, 0.3969], ["Si", 0.8333, 0.1667, 0.3969], ["C", 0.1667, 0.6667, 0.3825], ["C", 0.3333, 0.0, 0.3825], ["C", 0.1667, 0.1667, 0.3825], ["C", 0.3333, 0.5, 0.3825], ["C", 0.5, 0.8333, 0.3825], ["C", 0.5, 0.3333, 0.3825], ["C", 0.6667, 0.6667, 0.3825], ["C", 0.8333, 0.0, 0.3825], ["C", 0.6667, 0.1667, 0.3825], ["C", 0.8333, 0.5, 0.3825], ["C", 0.0, 0.8333, 0.3825], ["C", 0.0, 0.3333, 0.3825], ["H", 0.1667, 0.6667, 0.358], ["H", 0.3333, 0.0, 0.358], ["H", 0.1667, 0.1667, 0.358], ["H", 0.3333, 0.5, 0.358], ["H", 0.5, 0.8333, 0.358], ["H", 0.5, 0.3333, 0.358], ["H", 0.6667, 0.6667, 0.358], ["H", 0.8333, 0.0, 0.358], ["H", 0.6667, 0.1667, 0.358], ["H", 0.8333, 0.5, 0.358], ["H", 0.0, 0.8333, 0.358], ["H", 0.0, 0.3333, 0.358], ["Si", 0.9964, 0.4966, 0.0013], ["Si", 0.1657, 0.8299, 0.0006], ["Si", 0.9996, 0.9951, 0.0006], ["Si", 0.1642, 0.3289, 0.0004], ["Si", 0.3319, 0.6636, 0.9998], ["Si", 0.3321, 0.163, 0.0001], ["Si", 0.4989, 0.4982, 0.0001], ["Si", 0.6604, 0.8277, 0.9989], ["Si", 0.4986, 0.9991, 0.9999], ["Si", 0.6647, 0.3317, 0.9988], ["Si", 0.8299, 0.6618, 0.9992], ["Si", 0.8316, 0.1629, 0.0003], ["C", 0.166, 0.6638, 0.0144], ["C", 0.332, 0.9977, 0.0146], ["C", 0.1656, 0.1631, 0.0145], ["C", 0.3317, 0.4976, 0.0143], ["C", 0.4971, 0.8314, 0.0138], ["C", 0.4987, 0.3308, 0.014], ["C", 0.6653, 0.6649, 0.014], ["C", 0.8304, 0.9943, 0.0135], ["C", 0.6661, 0.1661, 0.0138], ["C", 0.8299, 0.4967, 0.0142], ["C", 0.9973, 0.8283, 0.0141], ["C", 0.9981, 0.33, 0.0148], ["Si", 0.167, 0.6663, 0.0576], ["Si", 0.3331, 0.9998, 0.0576], ["Si", 0.1667, 0.1661, 0.0577], ["Si", 0.333, 0.4996, 0.0575], ["Si", 0.4993, 0.8328, 0.0573], ["Si", 0.4999, 0.3328, 0.0574], ["Si", 0.6665, 0.6665, 0.0573], ["Si", 0.8325, 0.9984, 0.0572], ["Si", 0.6667, 0.1671, 0.0573], ["Si", 0.8322, 0.4991, 0.0575], ["Si", 0.9991, 0.8322, 0.0575], ["Si", 0.9997, 0.3326, 0.0577], ["C", 0.1667, 0.5, 0.072], ["C", 0.3333, 0.8333, 0.072], ["C", 0.1667, 1.0, 0.072], ["C", 0.3333, 0.3333, 0.072], ["C", 0.5, 0.6667, 0.072], ["C", 0.5, 0.1667, 0.072], ["C", 0.6667, 0.5, 0.072], ["C", 0.8333, 0.8333, 0.072], ["C", 0.6667, 1.0, 0.072], ["C", 0.8333, 0.3333, 0.072], ["C", 0.0, 0.6667, 0.072], ["C", 0.0, 0.1667, 0.072], ["Si", 0.1667, 0.5, 0.1153], ["Si", 0.3333, 0.8333, 0.1153], ["Si", 0.1667, 1.0, 0.1153], ["Si", 0.3333, 0.3333, 0.1153], ["Si", 0.5, 0.6667, 0.1153], ["Si", 0.5, 0.1667, 0.1153], ["Si", 0.6667, 0.5, 0.1153], ["Si", 0.8333, 0.8333, 0.1153], ["Si", 0.6667, 1.0, 0.1153], ["Si", 0.8333, 0.3333, 0.1153], ["Si", 0.0, 0.6667, 0.1153], ["Si", 0.0, 0.1667, 0.1153], ["C", 0.1667, 0.6667, 0.1298], ["C", 0.3333, 0.0, 0.1298], ["C", 0.1667, 0.1667, 0.1298], ["C", 0.3333, 0.5, 0.1298], ["C", 0.5, 0.8333, 0.1298], ["C", 0.5, 0.3333, 0.1298], ["C", 0.6667, 0.6667, 0.1298], ["C", 0.8333, 0.0, 0.1298], ["C", 0.6667, 0.1667, 0.1298], ["C", 0.8333, 0.5, 0.1298], ["C", 0.0, 0.8333, 0.1298], ["C", 0.0, 0.3333, 0.1298], ["Si", 0.1667, 0.6667, 0.173], ["Si", 0.3333, 0.0, 0.173], ["Si", 0.1667, 0.1667, 0.173], ["Si", 0.3333, 0.5, 0.173], ["Si", 0.5, 0.8333, 0.173], ["Si", 0.5, 0.3333, 0.173], ["Si", 0.6667, 0.6667, 0.173], ["Si", 0.8333, 0.0, 0.173], ["Si", 0.6667, 0.1667, 0.173], ["Si", 0.8333, 0.5, 0.173], ["Si", 0.0, 0.8333, 0.173], ["Si", 0.0, 0.3333, 0.173], ["C", 1.0, 0.5, 0.1873], ["C", 0.1667, 0.8333, 0.1873], ["C", 0.0, 0.0, 0.1873], ["C", 0.1667, 0.3333, 0.1873], ["C", 0.3333, 0.6667, 0.1873], ["C", 0.3333, 0.1667, 0.1873], ["C", 0.5, 0.5, 0.1873], ["C", 0.6667, 0.8333, 0.1873], ["C", 0.5, 1.0, 0.1873], ["C", 0.6667, 0.3333, 0.1873], ["C", 0.8333, 0.6667, 0.1873], ["C", 0.8333, 0.1667, 0.1873], ["Si", 1.0, 0.5, 0.2306], ["Si", 0.1667, 0.8333, 0.2306], ["Si", 0.0, 0.0, 0.2306], ["Si", 0.1667, 0.3333, 0.2306], ["Si", 0.3333, 0.6667, 0.2306], ["Si", 0.3333, 0.1667, 0.2306], ["Si", 0.5, 0.5, 0.2306], ["Si", 0.6667, 0.8333, 0.2306], ["Si", 0.5, 1.0, 0.2306], ["Si", 0.6667, 0.3333, 0.2306], ["Si", 0.8333, 0.6667, 0.2306], ["Si", 0.8333, 0.1667, 0.2306], ["C", 0.1667, 0.6667, 0.2451], ["C", 0.3333, 0.0, 0.2451], ["C", 0.1667, 0.1667, 0.2451], ["C", 0.3333, 0.5, 0.2451], ["C", 0.5, 0.8333, 0.2451], ["C", 0.5, 0.3333, 0.2451], ["C", 0.6667, 0.6667, 0.2451], ["C", 0.8333, 0.0, 0.2451], ["C", 0.6667, 0.1667, 0.2451], ["C", 0.8333, 0.5, 0.2451], ["C", 0.0, 0.8333, 0.2451], ["C", 0.0, 0.3333, 0.2451], ["H", 0.1667, 0.6667, 0.2696], ["H", 0.3333, 0.0, 0.2696], ["H", 0.1667, 0.1667, 0.2696], ["H", 0.3333, 0.5, 0.2696], ["H", 0.5, 0.8333, 0.2696], ["H", 0.5, 0.3333, 0.2696], ["H", 0.6667, 0.6667, 0.2696], ["H", 0.8333, 0.0, 0.2696], ["H", 0.6667, 0.1667, 0.2696], ["H", 0.8333, 0.5, 0.2696], ["H", 0.0, 0.8333, 0.2696], ["H", 0.0, 0.3333, 0.2696], ["N", 0.4011, 0.1055, 0.8472], ["O", 0.4815, 0.8165, 0.9024], ["Hf", 0.713, 0.5192, 0.6939], ["O", 0.0748, 0.9941, 0.8506], ["Ta", 0.7346, 0.6154, 0.8193], ["O", 0.5933, 0.4632, 0.8423], ["O", 0.6551, 0.3339, 0.9603], ["O", 0.2144, 0.7397, 0.7288], ["N", 0.7439, 0.9225, 0.7269], ["N", 0.0174, 0.4517, 0.8575], ["O", 0.3758, 0.6254, 0.8448], ["Hf", 0.8875, 0.1247, 0.7503], ["N", 0.7277, 0.7795, 0.8396], ["N", 0.196, 0.7889, 0.8534], ["Hf", 0.2219, 0.4711, 0.8671], ["Ta", 0.2143, 0.3035, 0.8002], ["O", 0.1705, 0.834, 0.6636], ["Ta", 0.8332, 0.2729, 0.8755], ["O", 0.5134, 0.5097, 0.6663], ["Hf", 0.7682, 0.7786, 0.7563], ["O", 0.3662, 0.3557, 0.719], ["N", 0.8464, 0.1235, 0.8527], ["Hf", 0.2297, 0.5843, 0.7607], ["N", 0.3722, 0.2522, 0.7861], ["O", 0.8811, 0.5611, 0.722], ["O", 0.3299, 0.1591, 0.6645], ["Hf", 0.9439, 0.4534, 0.815], ["O", 0.0258, 0.1573, 0.7164], ["N", 0.4973, 0.0138, 0.7273], ["Hf", 0.971, 0.1376, 0.935], ["O", 0.0455, 0.1533, 0.783], ["Hf", 0.0957, 0.8492, 0.8221], ["Hf", 0.6984, 0.5141, 0.9289], ["Hf", 0.7093, 0.1051, 0.815], ["O", 0.6192, 0.3222, 0.7247], ["O", 0.9993, 0.3116, 0.9085], ["O", 0.1658, 0.8327, 0.9634], ["Hf", 0.8052, 0.3992, 0.7521], ["O", 0.641, 0.6513, 0.91], ["Hf", 0.2692, 0.1502, 0.8708], ["O", 0.821, 0.1741, 0.6656], ["Hf", 0.8718, 0.9532, 0.864], ["O", 0.0215, 0.5699, 0.7713], ["N", 0.3245, 0.0115, 0.9056], ["Hf", 0.3941, 0.9239, 0.8704], ["O", 0.5008, 0.0121, 0.9628], ["O", 0.0094, 0.7857, 0.9023], ["O", 0.8385, 0.1554, 0.9631], ["Hf", 0.3572, 0.5245, 0.6937], ["O", 0.3287, 0.6515, 0.9612], ["O", 0.334, 0.1629, 0.9616], ["O", 0.1346, 0.444, 0.8013], ["Ta", 0.0211, 0.6402, 0.8776], ["Hf", 0.5402, 0.8694, 0.7464], ["Hf", 0.3682, 0.0713, 0.7629], ["O", 0.012, 0.9984, 0.9625], ["O", 0.8565, 0.2679, 0.7836], ["Hf", 0.5105, 0.1476, 0.9313], ["N", 0.327, 0.4912, 0.91], ["N", 0.8318, 0.2507, 0.7236], ["O", 0.1624, 0.4632, 0.7216], ["Ta", 0.3414, 0.3499, 0.936], ["O", 0.5534, 0.1256, 0.7897], ["O", 0.5455, 0.9334, 0.8373], ["Hf", 0.3085, 0.9008, 0.6976], ["N", 0.2354, 0.0126, 0.7229], ["Ta", 0.508, 0.6951, 0.9284], ["O", 0.4268, 0.6761, 0.7274], ["Hf", 0.509, 0.447, 0.76], ["O", 0.9983, 0.485, 0.6655], ["N", 0.6037, 0.642, 0.7868], ["N", 0.931, 0.8313, 0.7243], ["O", 0.8614, 0.9718, 0.9075], ["Hf", 0.5426, 0.2761, 0.8203], ["O", 0.6611, 0.1696, 0.9007], ["O", 0.6422, 0.6009, 0.727], ["O", 0.163, 0.6164, 0.9012], ["Hf", 0.5336, 0.7517, 0.8185], ["O", 0.6339, 0.8114, 0.9615], ["Hf", 0.0602, 0.7745, 0.7485], ["O", 0.4961, 0.0112, 0.6656], ["O", 0.332, 0.4653, 0.7719], ["O", 0.1676, 0.1513, 0.9127], ["N", 0.21, 0.8998, 0.783], ["O", 0.6695, 0.3383, 0.6658], ["Ta", 0.8507, 0.874, 0.6895], ["O", 0.3395, 0.666, 0.6655], ["O", 0.6806, 0.847, 0.6653], ["N", 0.9254, 0.6335, 0.8348], ["Hf", 0.2145, 0.1728, 0.6989], ["O", 0.4863, 0.3217, 0.9115], ["N", 0.6966, 0.4491, 0.7855], ["Hf", 0.1425, 0.4946, 0.9372], ["O", 0.7112, 0.9568, 0.7826], ["O", 0.9151, 0.7735, 0.7861], ["Hf", 0.6476, 0.1707, 0.6971], ["N", 0.2375, 0.3034, 0.8449], ["O", 0.8192, 0.6469, 0.9618], ["Hf", 0.1379, 0.9415, 0.9313], ["O", 0.012, 0.0123, 0.665], ["N", 0.8285, 0.698, 0.6673], ["O", 0.9994, 0.4963, 0.9641], ["N", 0.7412, 0.2945, 0.8378], ["O", 0.8333, 0.4886, 0.8988], ["N", 0.184, 0.3374, 0.6684], ["Hf", 0.0078, 0.3353, 0.6911], ["N", 0.1643, 0.3229, 0.9605], ["O", 0.404, 0.7588, 0.7825], ["N", 0.4933, 0.4934, 0.9603]]}, "definitions": "The barrier for holes is the channel's valence edge less the insulator's, and that for electrons is the insulator's conduction edge less the channel's. By our own rule, the glass's valence edge passes over one filled level for every 20 anions, which in oxides usually puts it 0.2 to 0.7 eV under the highest, and with nitrogen can put it further. Its conduction edge passes over up to as many empty levels that are spread over fewer than ten atoms.", "run_times": ["r²SCAN and HSE06 on the channel's crystal (8 atoms): 8 s on 16 vCPUs (Intel Xeon).", "melt, quench and vibrations of the glass with PET-MAD, 6 runs (99 atoms): 2,297 to 2,352 s each on 4 vCPUs (AMD EPYC).", "r²SCAN relaxation of the glass in the DFT code, 6 runs (99 atoms): 277 to 513 s each on 16 vCPUs (Intel Xeon).", "levels of the glass in the DFT code, once with HSE06 and twice with dielectric-dependent PBE0, 6 runs (99 atoms): 551 to 1,464 s each on 16 vCPUs (Intel Xeon).", "melt and quench of the insulator on the channel with PET-MAD, 10 runs (277 atoms): 806 to 3,951 s each on 16 vCPUs (AMD EPYC, Intel Xeon).", "r²SCAN relaxation of the stack in the DFT code, 10 runs (373 atoms): 247 to 814 s each on 16 vCPUs (Intel Xeon)."]}